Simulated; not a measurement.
{"fragment": "BHF", "formula": "BHF", "face": "Rh(111)", "about": "Part of a network of reactions for the thermal atomic layer deposition of Rh on itself. The slab was cut from the crystal at rev-vdW-DF2's lattice (a = 3.811 Å), and is 6.6 Å thick, with its lowest 50% of atoms held. In rev-vdW-DF2's tests of this slab with Cl, CO and an adatom, a finer k-mesh than the energies' moved an energy of adsorption by up to 0.01 eV (0.6%), a wider cell (where the site was the same) by 0.04 eV (2.1%), and more held layers by 0.06 eV (3.0%), where the percentages are of those energies' mean size. The clean slab has no moment in rev-vdW-DF2, but r²SCAN+rVV10 has a magnetic state that is 3 meV an atom lower, which isn't used.", "method": "Plane-wave PAW DFT. rev-vdW-DF2 made the structures and vibrations, from starts that learned potentials proposed, and r²SCAN+rVV10, optB88-vdW and RPBE are single points on those structures. optB88-vdW is close kin to rev-vdW-DF2, so their agreement shows little, and RPBE has no dispersion, so it binds large fragments too weakly. A star marks what is adsorbed. Each fragment is alone in its cell on a clean face, where a film that grows is crowded and rough. Energies are electronic, with no zero-point energy unless they say so. The slab is Rh64, with its lowest 32 atoms held, in a cell of 1.01 nm² by 22.5 Å, with a dipole correction. Its k-mesh is 2×2 shifted for structures and 3×3 shifted for energies, which are extrapolated from a Gaussian smearing of 0.2 eV. Each energy had a search for lower electronic states. rev-vdW-DF2's also tested for a magnet, and the other methods have spin only where it found one. Free molecules and solids were relaxed in rev-vdW-DF2 too, in cells and meshes of their own, and each method has one cutoff for them and the slab. Atoms count as bonded within 1.22 times the sum of their covalent radii plus 0.1 Å, and hollows of different stacking aren't told apart. Wavenumbers are with the slab held still, so by the reduced mass the stretch of a bond to one of its atoms is too low, by up to about half where that atom is much the lighter.", "search": "The learned potential PET-MAD relaxed 40 starts, which were made by docking it at random sites. Another learned potential relaxed 96 more starts. DFT relaxed 4 of the proposed structures.", "known_errors": ["Against 9 binding energies of H, O and small molecules on Ru, Rh and Ir, derived from measurements, the mean absolute error was 0.33 eV (29% of the mean size) in rev-vdW-DF2, 0.49 (43%) in r²SCAN+rVV10, 0.33 (29%) in optB88-vdW and 0.29 (25%) in RPBE. In rev-vdW-DF2, all of them were too strong. RPBE's error is mostly that of NH₃ and two alkanes, which it binds too weakly or not at all. In rev-vdW-DF2, 7 differences between them of over 0.2 eV (0.61 on average) were 25% off, and 100% had the right sign. So rev-vdW-DF2 missed our pass mark (0.2 eV and 25%, with differences under 50% off and 85% right in sign). Trends between faces are barely tested. No measured case had a halogen, a precursor or a large ligand, or was on Mo or a compound.", "A random 75 early fragments were searched again, about three times as hard and from another seed. In rev-vdW-DF2 that found a state over 0.1 eV lower (3% of a mean formation energy) in 6 of them, by at most 0.8 eV. The larger ones among them had had about 50 to 65 starts on PET-MAD, where later ones have 112."], "first_starts_that_became_something_else_on_PET-MAD": {"BF* + H*": 40}, "formation_energy_eV": {"reaction": "BH3(g) + HF(g) → BHF* + 1.5 H2(g)", "rev-vdW-DF2": -2.21, "r²SCAN+rVV10": -2.36, "optB88-vdW": -2.23, "RPBE": -1.69, "range": "0.67 eV, 32% of their mean size (0.15 eV without RPBE)", "signs": "agree"}, "in_rev-vdW-DF2": {"bonded": "B to 1 Rh", "bonds_to_the_slab_Å": {"B1–Rh(s)": [2.01]}, "own_bonds_Å": {"B1–H2": 1.21, "B1–F3": 1.34}, "bader_charge_e": 0.14, "bader_charges_e": {"B1": 1.52, "H2": -0.55, "F3": -0.84}, "work_function_eV": {"clean": 5.43, "with_it": 5.51}, "d_band_centre_of_the_bonded_atoms_when_clean_eV": -1.77, "largest_move_of_a_slab_atom_Å": 0.12, "wavenumbers_cm-1": "30 44 60 199 441 658 984 1150 2446", "structure_Å": "B1 0.00 0.00 2.08; H2 0.35 -0.92 2.79; F3 -0.52 1.07 2.70; Rh(s) 0.33 -0.23 0.12"}, "doubts": ["Some of these results are doubtful; see the notes after them."], "notes_on_the_results": {"doubts": ["In DFT 3 of its 4 starts didn't stay whole, and the lowest of those became BF* + H*, so this minimum may be a high and short-lived one, whose energy is no guide to how strongly the face binds it."]}, "run_times": ["a search for a fragment's poses with the learned potential PET-MAD (67 atoms): 121 s on 16 vCPUs (AMD EPYC).", "relaxations with a learned potential, and not DFT (67 atoms): 14 s on one shared H100.", "rev-vdW-DF2 relaxation of a slab, 5 runs (64 to 67 atoms): 27 to 776 s each on 16 vCPUs (AMD EPYC, Intel Xeon).", "rev-vdW-DF2 single point on a slab, with a search for lower electronic states, 3 runs (64 to 67 atoms): 21 to 707 s each on 16 vCPUs (AMD EPYC, Intel Xeon).", "r²SCAN+rVV10 single point on a slab, with a search for lower electronic states, 2 runs (64 to 67 atoms): 103 to 140 s each on 16 vCPUs (AMD EPYC).", "optB88-vdW single point on a slab, with a search for lower electronic states, 2 runs (64 to 67 atoms): 43 to 55 s each on 16 vCPUs (AMD EPYC).", "RPBE single point on a slab, with a search for lower electronic states, 2 runs (64 to 67 atoms): 26 to 37 s each on 16 vCPUs (AMD EPYC).", "rev-vdW-DF2 force constants of an adsorbate by finite differences in the DFT code (67 atoms): 355 s on 16 vCPUs (Intel Xeon)."]}